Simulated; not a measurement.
{"formula": "MgVBr4", "space_group": "P2/m", "property": "orbital make-up of the electronic states", "method": {"name": "r²SCAN+U+rVV10 (U = 1 eV on V), with Löwdin's projections of the states", "program": "our DFT code", "known_error": "In our tests on eleven compounds of Cr to Ni, VASP's U, which acts on other orbitals than our DFT code's, gave the d states 1 to 9 points more of the valence edge, in one made the lowest empty state another band's, and moved the d states' centre up by up to 0.4 eV and the anion's p down by up to 0.6 in the five where those were compared, while another choice of orbitals often changes a share by 10 to 60% of itself."}, "notes": ["Our DFT code projects the states on free atoms' orbitals, made orthogonal by Löwdin's method, and our own script averages over energy, so counts and shares are approximate.", "A shell's centre is the mean energy of the middle 80% of its filled states, over all its element's atoms, and its marks are the means around their 10% and 90% points. Its count includes its share of the bonds, so a formally empty shell has one too.", "Energies are from the valence-band top, and states are counted down to −17 eV. A shell may have gaps between its marks, so its centre is a mean and needn't be a level. Weight in a distant band can pull a mark far out, and the centre too.", "The U lowers the filled states of the shell that it acts on and raises the empty ones, so these figures depend on its size.", "The shares of the highest filled and the lowest empty state are means over any states that are degenerate with them. Those within 0.3 eV can differ, since a flatter band nearby can outweigh that state.", "The rest of the states lies in shells that aren't named, such as most elements' outer s, or in no orbital, as between the atoms. Most metals' empty p shells aren't projected on, so their neighbours' counts and shares take in part of that weight.", "These states are calculated without spin–orbit coupling, which would split Br 4p.", "The remaining notes are on the crystal's structure and ground state.", "In our tests on five chlorides and bromides, the gap in r²SCAN with a U was up to 1.5 eV too narrow.", "r²SCAN+U+rVV10 can choose the wrong magnetic order, or give one to a crystal that really has none."], "structure": {"cell": {"a": 6.603, "b": 3.796, "c": 6.233, "beta": 89.84}, "sites": [["Mg", "1a", 0, 0, 0], ["V", "1e", 0.5, 0.5, 0], ["Br", "2m", 0.3347, 0, 0.76], ["Br", "2n", 0.1683, 0.5, 0.2406]], "relaxed_in": "r²SCAN+U+rVV10 (U = 1 eV on V)", "starting_structure": "a calculated one from the Alexandria database"}, "values": {"filled_shells": {"V 3d": {"electrons_per_atom": 3.7, "centre_eV": -0.73, "lower_mark_eV": -3.5, "upper_mark_eV": 0.0}, "Br 4p": {"electrons_per_atom": 5.6, "centre_eV": -3.03, "lower_mark_eV": -4.5, "upper_mark_eV": -1.9}}, "shares_within_0.3_eV_of_the_valence_band_top_percent": {"V 3d": 86, "Br 4p": 12, "the rest": 1}, "shares_within_0.3_eV_of_the_conduction_band_bottom_percent": {"V 3d": 81, "Br 4p": 15, "the rest": 5}, "shares_of_the_highest_filled_state_percent": {"V 3d": 83, "Br 4p": 16, "the rest": 1}, "shares_of_the_lowest_empty_state_percent": {"V 3d": 81, "Br 4p": 13, "the rest": 6}}, "ground_state": {"method": "r²SCAN+U+rVV10", "program": "our DFT code", "energy_above_hull_meV_per_atom": 0, "magnetic_order": "antiferromagnetic"}, "run_times": {"this_property": ["Our DFT code, r²SCAN+U+rVV10 single point with density of states (12 atoms, 4×4×4 k-mesh, 9×9×9 k-mesh for the density of states, spin-polarised): 52 s on 16 vCPUs (Intel Xeon)."]}}